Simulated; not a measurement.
{"formula": "Ti3Se", "space_group": "Cmcm", "property": "phonon spectrum", "method": {"name": "harmonic phonons by finite displacements in r²SCAN", "program": "The DFT code for the forces and phonopy 4.13 for the interpolation, with our own scripts for the force constants and sums", "known_error": "In our tests on crystals that r²SCAN makes metals without moments, the entropy at 298 K was typically 2% from the measured one and at worst 13% too low (13 crystals), the highest optical frequency at Γ, without any longitudinal shift, typically 4% and at worst 14% (14), and the zone's boundary wasn't tested."}, "notes": ["The force constants are from frozen waves at 14 distinct wavevectors, on a superlattice that is at least 13 Å across.", "The electrons are smeared by 0.15 eV, which weakens any anomaly that comes from the Fermi surface.", "The sums over the modes are given whether or not the crystal survives to each temperature, and leave out anharmonicity, thermal expansion and the electrons' part.", "The k-points can move a metal's low modes far: in our tests a denser mesh raised one by half in one metal, and made a large imaginary one real in another.", "An instability that the Fermi surface causes between the calculated wavevectors could be missed, as could a weak one to a uniform strain.", "The Debye temperature is that of a Debye spectrum with the same mean frequency, and can lie far from the usual one, which rests on the sound waves.", "The dispersion's lines are in the reciprocal axes of the conventional cell, and run from Γ up to the wave that doubles the primitive cell. A point with * is interpolated, which is least sure for the lowest branches, and can make a real mode imaginary.", "Wavevectors q are in the reciprocal axes of the conventional cell. After ≡ comes the shortest equivalent one."], "structure": {"cell": {"a": 3.412, "b": 9.527, "c": 8.015}, "sites": [["Ti", "4c", 0, 0.0547, 0.25], ["Ti", "8f", 0, 0.365, 0.0398], ["Se", "4c", 0, 0.769, 0.25]], "relaxed_in": "r²SCAN", "starting_structure": "a calculated one from the Alexandria database"}, "values": {"has_imaginary_modes": false, "highest_frequency_cm-1": 309, "optical_frequencies_at_gamma_cm-1": [103, 104, 128, 155, 178, 194, 197, 201, 212, 223, 237, 247, 252, 258, 268, 269, 270, 287, 296, 299, 300], "frequencies_at_zone_boundary_cm-1": {"q = (0, 0, 1/2)": [67, 67, 68, 68, 118, 118, 158, 158, 183, 183, 209, 209, 223, 223, 252, 252, 271, 271, 273, 273, 282, 282, 302, 302], "q = (1, 0, 0) ≡ (0, 1, 0)": [84, 88, 128, 147, 155, 157, 167, 172, 176, 192, 204, 207, 218, 235, 238, 239, 241, 256, 256, 267, 269, 284, 294, 309], "q = (1/2, 1/2, 0)": [94, 144, 146, 147, 156, 169, 180, 185, 190, 196, 228, 231, 236, 245, 247, 249, 259, 265, 269, 270, 293, 294, 301, 305], "q = (1, 0, 1/2) ≡ (0, 1, 1/2)": [119, 119, 127, 127, 138, 138, 178, 178, 181, 181, 215, 215, 220, 220, 231, 231, 244, 244, 275, 275, 279, 279, 292, 292], "q = (1/2, 1/2, 1/2)": [124, 124, 148, 148, 150, 150, 178, 178, 198, 198, 230, 230, 241, 241, 246, 246, 259, 259, 273, 273, 291, 291, 305, 305]}, "dispersion_cm-1": {"(ζ, 0, 0)": {"ζ = 0": [0, 0, 0, 103, 104, 128, 155, 178, 194, 197, 201, 212, 223, 237, 247, 252, 258, 268, 269, 270, 287, 296, 299, 300], "ζ = 1/4*": [81, 85, 91, 122, 139, 152, 161, 169, 181, 188, 217, 222, 230, 242, 246, 251, 253, 268, 274, 282, 290, 294, 298, 299], "ζ = 1/2": [91, 143, 146, 148, 158, 165, 177, 182, 198, 206, 218, 230, 237, 245, 249, 250, 256, 260, 270, 271, 292, 295, 302, 304], "ζ = 3/4*": [110, 125, 142, 144, 145, 156, 159, 170, 216, 217, 221, 225, 227, 229, 230, 242, 251, 254, 257, 264, 271, 295, 301, 302], "ζ = 1": [84, 88, 128, 147, 155, 157, 167, 172, 176, 192, 204, 207, 218, 235, 238, 239, 241, 256, 256, 267, 269, 284, 294, 309]}, "(0, ζ, 0)": {"ζ = 0": [0, 0, 0, 103, 104, 128, 155, 178, 194, 197, 201, 212, 223, 237, 247, 252, 258, 268, 269, 270, 287, 296, 299, 300], "ζ = 1/4*": [29, 31, 57, 109, 110, 124, 161, 175, 197, 197, 206, 207, 218, 238, 243, 252, 257, 265, 267, 275, 285, 293, 297, 302], "ζ = 1/2": [56, 58, 109, 122, 125, 126, 166, 169, 194, 198, 205, 209, 219, 235, 240, 248, 256, 256, 266, 278, 279, 285, 295, 305], "ζ = 3/4*": [77, 78, 125, 141, 144, 154, 159, 168, 179, 198, 201, 213, 224, 232, 236, 238, 248, 256, 265, 267, 275, 283, 294, 308], "ζ = 1": [84, 88, 128, 147, 155, 157, 167, 172, 176, 192, 204, 207, 218, 235, 238, 239, 241, 256, 256, 267, 269, 284, 294, 309]}, "(0, 0, ζ)": {"ζ = 0": [0, 0, 0, 103, 104, 128, 155, 178, 194, 197, 201, 212, 223, 237, 247, 252, 258, 268, 269, 270, 287, 296, 299, 300], "ζ = 1/8*": [18, 18, 32, 100, 101, 129, 155, 178, 193, 196, 197, 213, 222, 235, 247, 255, 257, 269, 269, 270, 286, 296, 297, 301], "ζ = 1/4*": [35, 36, 62, 94, 94, 131, 156, 178, 181, 191, 199, 216, 220, 231, 249, 255, 261, 270, 271, 273, 283, 292, 298, 302], "ζ = 3/8*": [52, 53, 78, 83, 96, 130, 157, 166, 180, 187, 203, 216, 220, 226, 250, 254, 267, 270, 271, 278, 278, 287, 300, 302], "ζ = 1/2": [67, 67, 68, 68, 118, 118, 158, 158, 183, 183, 209, 209, 223, 223, 252, 252, 271, 271, 273, 273, 282, 282, 302, 302]}}, "density_of_states": {"bin_width_cm-1": 20, "percent_of_modes": [0, 0, 1, 1, 3, 5, 6, 9, 8, 7, 8, 12, 13, 12, 10, 6]}, "mean_frequency_cm-1": 212, "mean_frequency_by_element_cm-1": {"Ti": 218, "Se": 195}, "debye_temperature_of_the_mean_frequency_K": 407, "widest_gap_cm-1": 0, "zero_point_energy_meV_per_atom": 39.5, "vibrational_free_energy_meV_per_atom": {"50 K": 39, "100 K": 37, "200 K": 24, "298 K": 1, "600 K": -112, "1000 K": -320}, "vibrational_entropy_J_per_K_mol_atoms": {"50 K": 1.3, "100 K": 6.6, "200 K": 18.3, "298 K": 26.9, "600 K": 43.5, "1000 K": 56.1}, "isochoric_heat_capacity_J_per_K_mol_atoms": {"50 K": 3.6, "100 K": 12.4, "200 K": 20.4, "298 K": 22.7, "600 K": 24.4, "1000 K": 24.7}, "isochoric_specific_heat_at_298_K_J_per_g_K": 0.408, "mean_on_site_force_constant_N_per_m": {"Ti": 144, "Se": 200}, "rms_displacement_along_one_axis_at_298_K_Å": {"Ti": 0.073, "Se": 0.066}, "rms_displacement_along_one_axis_at_0_K_Å": {"Ti": 0.043, "Se": 0.036}, "rms_displacement_by_axis_at_298_K_Å": {"Ti": {"a": 0.072, "b": 0.069, "c": 0.077}, "Se": {"a": 0.063, "b": 0.069, "c": 0.067}}}, "ground_state": {"method": "r²SCAN", "program": "dft", "energy_above_hull_meV_per_atom": 3, "magnetic_order": "none"}, "notes_on_the_results": {"notes": ["The zone's boundary is listed only where a wave doubles the cell. The softest mode there has 57% of its kinetic energy on Ti and 43% on Se, and moves the atoms mostly along b.", "The spectrum has no gap wider than 6 cm⁻¹."]}, "run_times": {"this_property": ["r²SCAN single point (8 atoms, 768 k-points): 71 s on 4 vCPUs (Intel Xeon).", "r²SCAN single point, 74 runs: from 17 s (8 atoms, 768 k-points) to 7.0 min (32 atoms, 192 k-points) on 16 vCPUs, summing to 2.9 h.", "phonopy, phonon spectrum and thermal properties from given force constants (8 atoms): 2 s on 4 vCPUs (Intel Xeon).", "phonopy, phonon density of states from given force constants (8 atoms): 2 s on 4 vCPUs (Intel Xeon).", "phonopy, phonon dispersion from given force constants (8 atoms): 2 s on 4 vCPUs (Intel Xeon).", "Together these used 47 vCPU-hours."]}}